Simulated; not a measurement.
{"formula": "Pd3In2Sb", "space_group": "Cmcm", "property": "electric field gradients and quadrupole couplings", "method": {"name": "r²SCAN", "program": "our DFT code", "known_error": "In our tests on 74 crystals, 83 quadrupole couplings of various elements lay typically 10% from the measured ones, and within 25% four times in five, though small ones can be far off."}, "notes": ["The gradients are for atoms at rest. Vzz is the tensor's principal value of largest size. A coupling is the size of eQVzz/h, for the isotope's tabulated quadrupole moment Q (Stone, IAEA, INDC(NDS)-0833, 2021). A site's number counts its element's sites in the structure's order.", "Spin–orbit coupling is left out, which can move the gradients at and beside In and Sb. In our tests it moved some heavy elements' by next to nothing, and Bi's in Bi₂Se₃ by over half."], "caution": "Some of these results are doubtful; see the notes after them.", "values": {"sites": {"Pd1": {"Vzz_1e21_V_per_m2": -8.55, "asymmetry": 0.58, "isotope": "105Pd", "quadrupole_coupling_size_MHz": 137, "highest_NQR_line_MHz": 38.7}, "Pd2": {"Vzz_1e21_V_per_m2": -8.26, "asymmetry": 0.28, "isotope": "105Pd", "quadrupole_coupling_size_MHz": 132, "highest_NQR_line_MHz": 39.0}, "In": {"Vzz_1e21_V_per_m2": -6.78, "asymmetry": 0.95, "isotope": "115In", "quadrupole_coupling_size_MHz": 127, "highest_NQR_line_MHz": 19.5}, "Sb": {"Vzz_1e21_V_per_m2": -4.21, "asymmetry": 0.51, "Vzz_axis": "along b", "isotope": "121Sb", "quadrupole_coupling_size_MHz": 55.3, "highest_NQR_line_MHz": 15.9}}}, "structure": {"cell": {"a": 12.316, "b": 7.037, "c": 5.599}, "sites": [["Pd", "4a", 0, 0, 0], ["Pd", "8e", 0.3403, 0, 0], ["In", "8g", 0.1722, 0.1616, 0.25], ["Sb", "4c", 0, 0.6764, 0.25]], "relaxed_in": "r²SCAN", "starting_structure": "a calculated one from the Alexandria database"}, "ground_state": {"method": "r²SCAN", "program": "our DFT code", "energy_above_hull_meV_per_atom": 23, "magnetic_order": "none"}, "notes_on_the_results": {"notes": ["By Löwdin's projections, Sb's p orbital along the axis of Vzz holds 1.11 electrons, and the two across it 1.08 each on average. These counts move charge from anions to cations, so they compare only between sites with like neighbours, and to about 0.03 electron. In our tests an imbalance of under 0.2 electron followed the gradient poorly.", "The gradient at Pd1 and Pd2 is what is left of large parts that cancel. In our repeats of gradients over 0.3 × 10²¹ V/m² that passed our other checks, our DFT code's and VASP's sizes differed by over a quarter at 3 of 36 sites of Pd and 12 of 55 of Pt.", "At Pd1, Pd2 and In, a coarser mesh of k-points may change the gradient by up to a quarter, or by 0.04 × 10²¹ V/m² where it is small.", "Where the asymmetry is near 1, Vzz's sign and axis say little."]}, "run_times": {"this_property": ["Our DFT code, r²SCAN single point with electric field gradients (12 atoms, 864 k-points): 21 s on 16 vCPUs (AMD EPYC).", "Our DFT code, r²SCAN single point with electric field gradients (12 atoms, 360 k-points): 44 s on 4 vCPUs (AMD EPYC).", "Our DFT code, r²SCAN single point (12 atoms, 360 k-points): 60 s on 4 vCPUs (AMD EPYC).", "Together these used 13 vCPU-minutes."]}}